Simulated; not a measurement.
{"formula": "Sr4FeSnO8", "space_group": "P4/mmm", "property": "Bader charges", "method": {"name": "r²SCAN+U (U = 2.5 eV on Fe), with Bader's analysis of the density", "program": "our DFT code", "known_error": "In our tests on over 100 crystals, our DFT code's and VASP's mean charges of an element differed by 0.01 e in the median, and by about 0.3 e at most, in perchlorates, where our DFT code's match a calculation with all the electrons."}, "notes": ["Sites are numbered by element in the order of the structure's list, and are given only where an element's atoms differ by 0.05 e or more.", "A Bader charge is not an oxidation state: in a salt it's usually smaller, and in an alloy it also counts how the atoms share the space.", "Our own script averages the atoms' charges, and gives any maximum of the density on a bond between two like atoms of a non-metal or metalloid to those atoms.", "Electrons between the atoms, as in an electride, count as an atom's unless the density has a maximum there.", "The values leave out spin–orbit coupling.", "The remaining notes are on the crystal's structure and ground state.", "r²SCAN+U can choose the wrong magnetic order, or give one to a crystal that really has none."], "caution": "The crystal's structure or ground state is in some doubt; see the notes after the results.", "structure": {"cell": {"a": 3.973, "c": 12.486}, "sites": [["Sr", "2g", 0, 0, 0.3483], ["Sr", "2h", 0.5, 0.5, 0.1374], ["Fe", "1a", 0, 0, 0], ["Sn", "1d", 0.5, 0.5, 0.5], ["O", "2e", 0, 0.5, 0.5], ["O", "2f", 0, 0.5, 0], ["O", "2g", 0, 0, 0.153], ["O", "2h", 0.5, 0.5, 0.3332]], "relaxed_in": "r²SCAN+U (U = 2.5 eV on Fe)", "starting_structure": "a calculated one, made by putting other elements into a structure from the Materials Project or the Crystallography Open Database and relaxing it with the learned potential PET-OMat"}, "values": {"mean_charges_e": {"Sr": 1.6, "Fe": 1.94, "Sn": 2.6, "O": -1.37}, "charges_of_unlike_sites_e": {"O1": -1.43, "O2": -1.26, "O3": -1.3, "O4": -1.47}, "mean_basin_volumes_Å3": {"Sr": 16.7, "Fe": 6.9, "Sn": 8.9, "O": 14.3}}, "ground_state": {"method": "r²SCAN+U", "program": "our DFT code", "energy_above_hull_meV_per_atom": 17, "magnetic_order": "ferromagnetic", "kind_of_order_is_decided_in_this_method": false}, "notes_on_the_results": {"notes": ["The remaining notes are on the crystal's structure and ground state.", "The magnetic order is undecided, since the lowest states are too close to rank with confidence.", "The Fe ions lie on a symmetry axis and, by a rough count from the net moment, may have their d level partly filled, and no run started from a Jahn–Teller distortion that alternates from ion to ion. So r²SCAN+U could have missed a gap that needs such a distortion, or an order of the orbitals or charges.", "The crystal comes out as a metal with its U, which suits insulators: a U favours moments, and an order of charges or orbitals that would open a gap can be missed."]}, "run_times": {"this_property": ["Our DFT code, r²SCAN+U single point with Bader charges (14 atoms, 512 k-points, spin-polarised): 24 s on 16 vCPUs (AMD EPYC)."]}}